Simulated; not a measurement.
{"formula": "MgS", "space_group": "R3m", "property": "band gap", "method": {"name": "HSE06, without phonons or spin–orbit coupling, but for the values that name the coupling", "program": "dft"}, "structure": {"cell": {"a": 4.022, "c": 48.572}, "sites": [["Mg", "3a", 0, 0, 0], ["Mg", "3a", 0, 0, 0.1332], ["Mg", "3a", 0, 0, 0.2663], ["Mg", "3a", 0, 0, 0.3999], ["Mg", "3a", 0, 0, 0.5331], ["S", "3a", 0, 0, 0.0505], ["S", "3a", 0, 0, 0.1837], ["S", "3a", 0, 0, 0.317], ["S", "3a", 0, 0, 0.4505], ["S", "3a", 0, 0, 0.5836]], "relaxed_in": "r²SCAN", "starting_structure": "a calculated one from the Alexandria database"}, "values": {"band_gap_eV": 4.53, "gap_type": "direct", "valence_top_at": "Γ", "conduction_bottom_at": "Γ", "least_direct_gap_eV": 4.53, "band_gap_with_spin_orbit_eV": 4.51}, "ground_state": {"method": "r²SCAN", "program": "dft", "energy_above_hull_meV_per_atom": 24, "band_gap_eV": 4.15, "magnetic_order": "none"}, "notes_on_the_results": {"notes": ["The gap with spin–orbit coupling is HSE06's, less the 0.02 eV that the coupling takes from the gap in r²SCAN on this structure.", "The remaining notes are on the crystal's structure and ground state.", "The crystal lies 24 meV per atom above another structure of this formula, a measured one (COD 9008672) in space group Fm-3m."], "on_the_method": {"known_error": "In our tests on crystals other than halides to which it gave 4 to 6 eV, HSE06 missed 14 measured band gaps by 0.4 eV on average, nearly always too narrow, and 28 edges of absorption by as much, either way."}}, "run_times": {"this_property": ["HSE06 single point with band energies (10 atoms, 25 k-points, bands at 3 k-points): 13 s on 16 vCPUs (AMD EPYC).", "r²SCAN+SOC single point with band energies (10 atoms, 49 k-points, with a search for the band edges over many further k-points): 15 s on 16 vCPUs (AMD EPYC).", "Together these used 7.5 vCPU-minutes.", "Of these, the runs added for a study of the band edges with spin–orbit coupling (methods run: r²SCAN+SOC) used 4.0 vCPU-minutes.", "A calculation may also rest on runs that weren't added for it."]}}